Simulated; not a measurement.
{"series": "Core levels after adsorption of ZrCl4 on AlN(0001)", "what_changes": "how the surface is ended", "about": "These values are gathered from the members' own records, and the series may have further members that aren't given here. A pair of members is compared in the methods that have both. The methods disagree on it if two put it in opposite orders, each by more than any stated margin, and it's otherwise too close to tell if one is within that margin. Signs are counted likewise. A percentage is null where the mean size is within the margin. Agreement between methods doesn't show that they're right.", "quantities": [{"quantity": "Zr 3d5/2 binding energy from the clean face's vacuum level, in eV", "methods_and_checks": ["Plane-wave PAW DFT in VASP 6.6.1, as the difference of total energies with and without a core hole, corrected on a surface for the hole's periodic images. Each functional takes the same structure, which r²SCAN+rVV10 in our DFT code relaxed, mostly from a learned potential's proposal. Each element's binding energies are tied to one measured line, so the functionals' agreement on their size shows little, and it's their changes between members that test them. The runs have a frozen core, and on our test molecules r²SCAN's 2p shifts of Al, Si, P and S were on average 6 to 7% larger than all-electron PySCF's, by up to 0.6 eV, and some metals' were off by as large a share or more. A small shift whose initial- and final-state parts nearly cancel can be off by a larger one. A member with unlike atoms of an element gives the sort that its note names. Unless the quantity names an element, that atom can be of another element from one member to the next, as the one that binds comes first. Outside metals each face has its own zero, its vacuum level, so a change of binding energy between faces includes that of their potentials, and spectra wouldn't show it as it stands. Members can differ in their site and coverage, and their own records have the known errors."], "members": [{"member": "AlN(0001), with three F for every four top Al atoms", "note": "3d5/2 of Zr in ZrCl4, bonded to 4 Cl, and to 2 F of the surface; its own record has a doubt; its sort is unchecked against measurements", "r²SCAN": 189.2, "HSE06": 189.27, "PBEsol": 188.75}, {"member": "AlN(0001), with NH₂ on three in four of the top Al atoms and NH₃ on the rest", "note": "3d5/2 of Zr in ZrCl4, bonded to 4 Cl, and to 3 N of the surface; its own record has a doubt; its sort is unchecked against measurements", "r²SCAN": 185.45, "HSE06": 185.41, "PBEsol": 185.07}, {"member": "AlN(0001), with OH on three in four of the top Al atoms and H₂O on the rest", "note": "3d5/2 of Zr in ZrCl4, bonded to 4 Cl, and to 3 O of the surface; its own record has a doubt; its sort is unchecked against measurements", "r²SCAN": 187.17, "HSE06": 187.18, "PBEsol": 186.71}], "agreement": {"margin": 0.1, "all methods": {"on_each_member's_sign": {"agree": 3, "disagree": 0}, "on_each_pair's_order": {"agree": 3, "disagree": 0}}, "HSE06 against r²SCAN": {"on_each_member's_sign": {"agree": 3, "disagree": 0}, "on_each_pair's_order": {"agree": 3, "disagree": 0}, "mean_difference": 0.0133, "mean_absolute_difference_as_percent_of_the_mean_size": 0.0, "mean_absolute_difference_in_changes_between_members_as_percent_of_their_mean_size": 2.9}, "PBEsol against r²SCAN": {"on_each_member's_sign": {"agree": 3, "disagree": 0}, "on_each_pair's_order": {"agree": 3, "disagree": 0}, "mean_difference": -0.43, "mean_absolute_difference_as_percent_of_the_mean_size": 0.2, "mean_absolute_difference_in_changes_between_members_as_percent_of_their_mean_size": 2.1}}}, {"quantity": "shift from free ZrCl4's Zr bonded to 4 Cl, in eV", "methods_and_checks": ["Plane-wave PAW DFT in VASP 6.6.1, as the difference of total energies with and without a core hole, corrected on a surface for the hole's periodic images. Each functional takes the same structure, which r²SCAN+rVV10 in our DFT code relaxed, mostly from a learned potential's proposal. Each element's binding energies are tied to one measured line, so the functionals' agreement on their size shows little, and it's their changes between members that test them. The runs have a frozen core, and on our test molecules r²SCAN's 2p shifts of Al, Si, P and S were on average 6 to 7% larger than all-electron PySCF's, by up to 0.6 eV, and some metals' were off by as large a share or more. A small shift whose initial- and final-state parts nearly cancel can be off by a larger one. A member with unlike atoms of an element gives the sort that its note names. Unless the quantity names an element, that atom can be of another element from one member to the next, as the one that binds comes first. Outside metals each face has its own zero, its vacuum level, so a change of binding energy between faces includes that of their potentials, and spectra wouldn't show it as it stands. Members can differ in their site and coverage, and their own records have the known errors."], "members": [{"member": "AlN(0001), with three F for every four top Al atoms", "note": "3d5/2 of Zr in ZrCl4, bonded to 4 Cl, and to 2 F of the surface; counted from free ZrCl4's Zr bonded to 4 Cl; its own record has a doubt; its sort is unchecked against measurements", "r²SCAN": -0.15, "HSE06": -0.09, "PBEsol": -0.2}, {"member": "AlN(0001), with NH₂ on three in four of the top Al atoms and NH₃ on the rest", "note": "3d5/2 of Zr in ZrCl4, bonded to 4 Cl, and to 3 N of the surface; counted from free ZrCl4's Zr bonded to 4 Cl; its own record has a doubt; its sort is unchecked against measurements", "r²SCAN": -3.9, "HSE06": -3.94, "PBEsol": -3.88}, {"member": "AlN(0001), with OH on three in four of the top Al atoms and H₂O on the rest", "note": "3d5/2 of Zr in ZrCl4, bonded to 4 Cl, and to 3 O of the surface; counted from free ZrCl4's Zr bonded to 4 Cl; its own record has a doubt; its sort is unchecked against measurements", "r²SCAN": -2.18, "HSE06": -2.17, "PBEsol": -2.24}], "agreement": {"margin": 0.1, "all methods": {"on_each_member's_sign": {"agree": 2, "disagree": 0, "too_close_to_tell": 1}, "on_each_pair's_order": {"agree": 3, "disagree": 0}}, "HSE06 against r²SCAN": {"on_each_member's_sign": {"agree": 2, "disagree": 0, "too_close_to_tell": 1}, "on_each_pair's_order": {"agree": 3, "disagree": 0}, "mean_difference": 0.01, "mean_absolute_difference_as_percent_of_the_mean_size": 1.8, "mean_absolute_difference_in_changes_between_members_as_percent_of_their_mean_size": 2.7}, "PBEsol against r²SCAN": {"on_each_member's_sign": {"agree": 3, "disagree": 0}, "on_each_pair's_order": {"agree": 3, "disagree": 0}, "mean_difference": -0.03, "mean_absolute_difference_as_percent_of_the_mean_size": 2.1, "mean_absolute_difference_in_changes_between_members_as_percent_of_their_mean_size": 2.1}}}, {"quantity": "Cl 2p3/2 binding energy from the clean face's vacuum level, in eV", "methods_and_checks": ["Plane-wave PAW DFT in VASP 6.6.1, as the difference of total energies with and without a core hole, corrected on a surface for the hole's periodic images. Each functional takes the same structure, which r²SCAN+rVV10 in our DFT code relaxed, mostly from a learned potential's proposal. Each element's binding energies are tied to one measured line, so the functionals' agreement on their size shows little, and it's their changes between members that test them. The runs have a frozen core, and on our test molecules r²SCAN's 2p shifts of Al, Si, P and S were on average 6 to 7% larger than all-electron PySCF's, by up to 0.6 eV, and some metals' were off by as large a share or more. A small shift whose initial- and final-state parts nearly cancel can be off by a larger one. A member with unlike atoms of an element gives the sort that its note names. Unless the quantity names an element, that atom can be of another element from one member to the next, as the one that binds comes first. Outside metals each face has its own zero, its vacuum level, so a change of binding energy between faces includes that of their potentials, and spectra wouldn't show it as it stands. Members can differ in their site and coverage, and their own records have the known errors."], "members": [{"member": "AlN(0001), with three F for every four top Al atoms", "note": "2p3/2 of Cl in ZrCl4, bonded to Zr, and to Al of the surface; its own record has a doubt; its sort is unchecked against measurements", "r²SCAN": 205.58, "HSE06": 205.62, "PBEsol": 205.56}, {"member": "AlN(0001), with NH₂ on three in four of the top Al atoms and NH₃ on the rest", "note": "2p3/2 of Cl in ZrCl4, bonded to Zr; its own record has a doubt; its sort is unchecked against measurements", "r²SCAN": 201.5, "HSE06": 201.48, "PBEsol": 201.62}, {"member": "AlN(0001), with OH on three in four of the top Al atoms and H₂O on the rest", "note": "2p3/2 of Cl in ZrCl4, bonded to Zr; its own record has a doubt; its sort is unchecked against measurements", "r²SCAN": 202.72, "HSE06": 202.72, "PBEsol": 202.79}], "agreement": {"margin": 0.1, "all methods": {"on_each_member's_sign": {"agree": 3, "disagree": 0}, "on_each_pair's_order": {"agree": 3, "disagree": 0}}, "HSE06 against r²SCAN": {"on_each_member's_sign": {"agree": 3, "disagree": 0}, "on_each_pair's_order": {"agree": 3, "disagree": 0}, "mean_difference": 0.00667, "mean_absolute_difference_as_percent_of_the_mean_size": 0.0, "mean_absolute_difference_in_changes_between_members_as_percent_of_their_mean_size": 1.5}, "PBEsol against r²SCAN": {"on_each_member's_sign": {"agree": 3, "disagree": 0}, "on_each_pair's_order": {"agree": 3, "disagree": 0}, "mean_difference": 0.0567, "mean_absolute_difference_as_percent_of_the_mean_size": 0.0, "mean_absolute_difference_in_changes_between_members_as_percent_of_their_mean_size": 3.4}}}, {"quantity": "shift from free ZrCl4's Cl bonded to Zr, in eV", "methods_and_checks": ["Plane-wave PAW DFT in VASP 6.6.1, as the difference of total energies with and without a core hole, corrected on a surface for the hole's periodic images. Each functional takes the same structure, which r²SCAN+rVV10 in our DFT code relaxed, mostly from a learned potential's proposal. Each element's binding energies are tied to one measured line, so the functionals' agreement on their size shows little, and it's their changes between members that test them. The runs have a frozen core, and on our test molecules r²SCAN's 2p shifts of Al, Si, P and S were on average 6 to 7% larger than all-electron PySCF's, by up to 0.6 eV, and some metals' were off by as large a share or more. A small shift whose initial- and final-state parts nearly cancel can be off by a larger one. A member with unlike atoms of an element gives the sort that its note names. Unless the quantity names an element, that atom can be of another element from one member to the next, as the one that binds comes first. Outside metals each face has its own zero, its vacuum level, so a change of binding energy between faces includes that of their potentials, and spectra wouldn't show it as it stands. Members can differ in their site and coverage, and their own records have the known errors."], "members": [{"member": "AlN(0001), with three F for every four top Al atoms", "note": "2p3/2 of Cl in ZrCl4, bonded to Zr, and to Al of the surface; counted from free ZrCl4's Cl bonded to Zr; its own record has a doubt; its sort is unchecked against measurements", "r²SCAN": -0.42, "HSE06": -0.41, "PBEsol": -0.45}, {"member": "AlN(0001), with NH₂ on three in four of the top Al atoms and NH₃ on the rest", "note": "2p3/2 of Cl in ZrCl4, bonded to Zr; counted from free ZrCl4's Cl bonded to Zr; its own record has a doubt; its sort is unchecked against measurements", "r²SCAN": -4.5, "HSE06": -4.54, "PBEsol": -4.38}, {"member": "AlN(0001), with OH on three in four of the top Al atoms and H₂O on the rest", "note": "2p3/2 of Cl in ZrCl4, bonded to Zr; counted from free ZrCl4's Cl bonded to Zr; its own record has a doubt; its sort is unchecked against measurements", "r²SCAN": -3.27, "HSE06": -3.3, "PBEsol": -3.22}], "agreement": {"margin": 0.1, "all methods": {"on_each_member's_sign": {"agree": 3, "disagree": 0}, "on_each_pair's_order": {"agree": 3, "disagree": 0}}, "HSE06 against r²SCAN": {"on_each_member's_sign": {"agree": 3, "disagree": 0}, "on_each_pair's_order": {"agree": 3, "disagree": 0}, "mean_difference": -0.02, "mean_absolute_difference_as_percent_of_the_mean_size": 1.0, "mean_absolute_difference_in_changes_between_members_as_percent_of_their_mean_size": 1.2}, "PBEsol against r²SCAN": {"on_each_member's_sign": {"agree": 3, "disagree": 0}, "on_each_pair's_order": {"agree": 3, "disagree": 0}, "mean_difference": 0.0467, "mean_absolute_difference_as_percent_of_the_mean_size": 2.4, "mean_absolute_difference_in_changes_between_members_as_percent_of_their_mean_size": 3.7}}}, {"quantity": "shift from the substrate's own line, of a surface atom that the species has changed, in eV", "methods_and_checks": ["Plane-wave PAW DFT in VASP 6.6.1, as the difference of total energies with and without a core hole, corrected on a surface for the hole's periodic images. Each functional takes the same structure, which r²SCAN+rVV10 in our DFT code relaxed, mostly from a learned potential's proposal. Each element's binding energies are tied to one measured line, so the functionals' agreement on their size shows little, and it's their changes between members that test them. The runs have a frozen core, and on our test molecules r²SCAN's 2p shifts of Al, Si, P and S were on average 6 to 7% larger than all-electron PySCF's, by up to 0.6 eV, and some metals' were off by as large a share or more. A small shift whose initial- and final-state parts nearly cancel can be off by a larger one. A member with unlike atoms of an element gives the sort that its note names. Unless the quantity names an element, that atom can be of another element from one member to the next, as the one that binds comes first. Outside metals each face has its own zero, its vacuum level, so a change of binding energy between faces includes that of their potentials, and spectra wouldn't show it as it stands. Members can differ in their site and coverage, and their own records have the known errors."], "members": [{"member": "AlN(0001), with three F for every four top Al atoms", "note": "2p3/2 of surface Al bonded to 3 N, and to Cl of the species; its own record has a doubt; its sort is unchecked against measurements. Its polar slab has a field that, by a PBEsol test of one ending, lowers the top's lines against the substrate's own by roughly 0.55 eV, which can be most of a shift.", "r²SCAN": 0.3, "HSE06": 0.31, "PBEsol": 0.26}, {"member": "AlN(0001), with NH₂ on three in four of the top Al atoms and NH₃ on the rest", "note": "1s of surface N bonded to 2 H and Al, and to Zr of the species; its own record has a doubt; its sort is unchecked against measurements. Its polar slab has a field that, by a PBEsol test of one ending, lowers the top's lines against the substrate's own by roughly 0.55 eV, which can be most of a shift.", "r²SCAN": 0.8, "HSE06": 0.79, "PBEsol": 0.68}], "agreement": {"margin": 0.1, "all methods": {"on_each_member's_sign": {"agree": 2, "disagree": 0}, "on_each_pair's_order": {"agree": 1, "disagree": 0}}, "HSE06 against r²SCAN": {"on_each_member's_sign": {"agree": 2, "disagree": 0}, "on_each_pair's_order": {"agree": 1, "disagree": 0}, "mean_difference": 0.0, "mean_absolute_difference_as_percent_of_the_mean_size": 1.8, "mean_absolute_difference_in_changes_between_members_as_percent_of_their_mean_size": 4.0}, "PBEsol against r²SCAN": {"on_each_member's_sign": {"agree": 2, "disagree": 0}, "on_each_pair's_order": {"agree": 1, "disagree": 0}, "mean_difference": -0.08, "mean_absolute_difference_as_percent_of_the_mean_size": 14.5, "mean_absolute_difference_in_changes_between_members_as_percent_of_their_mean_size": 16.0}}}]}